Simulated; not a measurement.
{"formula": "BaSrCuGa", "space_group": "R3m", "property": "relaxed structure and formation energy", "method": {"name": "r²SCAN+rVV10", "program": "dft", "known_error": "On layered crystals in our tests, it missed measured formation enthalpies by 0.08 eV per atom and volumes by 1.9% on average. Its competing phases and elements may have used any of our builds. Put on one zero, their energies agreed within 0.13 meV per atom in nine of ten, but about one magnetic run in fifty ended in another state."}, "notes": ["A learned potential took the relaxation's first steps, and DFT finished it. No distortion of lower symmetry was looked for, except any that an order of spins or orbitals brings, so the crystal may be unstable against one.", "The hull is built from a list of measured and predicted phases of these elements, in the same method. Most of those were relaxed by a learned potential and then loosely by DFT, which in a few left the potential's cell as it was.", "In our tests the cohesive energies of 22 transition metals missed by 0.4 eV per atom on average, and a compound carries its elements' errors in proportion.", "The states at the Fermi level are averaged over about 0.1 eV.", "Our list of phases has no other structure of this formula, so none was compared."], "caution": "Some of these results are doubtful; see the notes after them.", "values": {"formation_energy_eV_per_atom": -0.245, "energy_above_hull_meV_per_atom": 33, "cohesive_energy_eV_per_atom": 3.08, "band_gap_eV": 0.0, "states_at_fermi_level_per_eV_per_atom": 0.78, "unenhanced_sommerfeld_coefficient_mJ_per_K2_per_mol_of_atoms": 1.84, "density_g_per_cm3": 4.27, "volume_Å3_per_atom": 34.79, "magnetic_order": "ferromagnetic", "kind_of_order_is_decided_in_this_method": false, "net_moment_μB_per_formula_unit": 0.31, "dimensions_of_bonding": 2, "is_polar": true, "nearest_neighbours_Å": {"Cu–Ga": 2.54, "Sr–Cu": 3.23, "Ba–Ga": 3.36}, "neighbours": {"Ba": "3 Ga at 3.36 Å and 3 Cu at 3.37 Å", "Sr": "3 Cu at 3.23 Å and 3 Ga at 3.23 Å", "Cu": "3 Ga at 2.54 Å, 3 Sr at 3.23 Å and 3 Ba at 3.37 Å", "Ga": "3 Cu at 2.54 Å, 3 Sr at 3.23 Å and 3 Ba at 3.36 Å"}, "lowest_mixture_of_other_formulas": [{"formula": "Ba3Ga2", "space_group": "C2/c", "share_of_atoms": 0.417, "formation_energy_eV_per_atom": -0.416, "structure_is_by_analogy": true}, {"formula": "SrCu", "space_group": "P6_3/mmc", "share_of_atoms": 0.262, "formation_energy_eV_per_atom": -0.051, "structure_is_from": "the Materials Project"}, {"formula": "Sr8Ga7", "space_group": "P2_13", "share_of_atoms": 0.179, "formation_energy_eV_per_atom": -0.483, "structure_is_from": "the Materials Project"}, {"formula": "SrCu5", "space_group": "P6/mmm", "share_of_atoms": 0.143, "formation_energy_eV_per_atom": -0.036, "structure_is_from": "the Materials Project"}], "energy_above_that_mixture_meV_per_atom": 33}, "structure": {"cell": {"a": 4.406, "c": 24.833}, "sites": [["Ba", "3a", 0, 0, 0], ["Sr", "3a", 0, 0, 0.1689], ["Cu", "3a", 0, 0, 0.4221], ["Ga", "3a", 0, 0, 0.7552]], "relaxed_in": "r²SCAN+rVV10", "before_relaxation": {"source": "a calculated one from the Alexandria database", "space_group": "R3m", "cell": {"a": 4.503, "c": 24.699}, "sites": [["Ba", "3a", 0, 0, 0], ["Sr", "3a", 0, 0, 0.1671], ["Cu", "3a", 0, 0, 0.4216], ["Ga", "3a", 0, 0, 0.7544]]}}, "notes_on_the_results": {"notes": ["The strongest bonds, judged by their lengths, form layers, and the shortest contact between those is Ba–Sr at 4.81 Å.", "The formation energy is relative to bcc Ba, fcc Sr (ferromagnetic in r²SCAN+rVV10, unlike the real metal; the moments lower that metal by about 8 meV per Sr atom), fcc Cu and α-Ga.", "The magnetic order is undecided, since no order with opposed spins was tried. DFT often gives a metal weak moments that the real one lacks, so this one's may not be real."]}, "run_times": {"relaxation_and_ground_state": ["The learned potential PET-MAD, first guess at the structure, which DFT may not use (4 atoms): 15 s on 4 vCPUs (AMD EPYC).", "r²SCAN+rVV10 single point, 4 runs (4 atoms): from 9 s (256 k-points, light settings) to 17 s (256 k-points, spin-polarised, light settings) on 4 vCPUs (AMD EPYC), summing to 54 s.", "r²SCAN+rVV10 relaxation, 3 runs (4 atoms): from 20 s (338 k-points, spin-polarised, 5 steps) to 61 s (1,728 k-points, spin-polarised, 5 steps) on 16 vCPUs (AMD EPYC), summing to 1.8 min.", "r²SCAN+rVV10 single point with band energies (4 atoms, 1,728 k-points, bands at 180 k-points, spin-polarised): 38 s on 16 vCPUs (AMD EPYC).", "Together these used 43 vCPU-minutes."]}}